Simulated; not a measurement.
{"formula": "PrMgNi4", "space_group": "F-43m", "property": "orbital make-up of the electronic states", "method": {"name": "r²SCAN, with Löwdin's projections of the states", "program": "our DFT code", "known_error": "In our tests on 61 crystals, our DFT code and VASP agreed within 0.05 eV on a centre and 1 point on a share nine times in ten, but another choice of orbitals often changes a share by 10 to 60% of itself, and typically moves a centre by 0.1 eV, or by 0.3 for an early metal's d and 0.7 for a metal's p."}, "notes": ["Our DFT code projects the states on free atoms' orbitals, made orthogonal by Löwdin's method, and our own script averages over energy, so counts and shares are approximate.", "A shell's centre is the mean energy of the middle 80% of its filled states, over all its element's atoms, and its marks are the means around their 10% and 90% points. Its count includes its share of the bonds, so a formally empty shell has one too.", "Energies are from the Fermi level, and states are counted down to −12 eV, or −17 for Pr 5d. A shell may have gaps between its marks, so its centre is a mean and needn't be a level. Weight in a distant band can pull a mark far out, and the centre too.", "Densities of states are of both spins, and are converged to about 5%, except beside narrow peaks and in dips. Those at the Fermi level are averaged over about 0.1 eV, so beside a steep edge they take in its tail.", "The rest of the states lies in shells that aren't named, such as most elements' outer s, or in no orbital, as between the atoms. Most metals' empty p shells aren't projected on, so their neighbours' counts and shares take in part of that weight.", "The d shell of Pr is wide enough to take in part of the neighbours' states, so its weight in the filled states and at the Fermi level can be too high.", "The remaining notes are on the crystal's structure and ground state.", "Pr is calculated as trivalent, with its 4f electrons held in the core, so their moment and levels are left out. Its PAW file is pslibrary's, regenerated with an added f projector that was set by agreement with VASP."], "caution": "The crystal's structure or ground state is in some doubt; see the notes after the results.", "values": {"filled_shells": {"Pr 5d": {"electrons_per_atom": 3.0, "centre_eV": -2.59, "lower_mark_eV": -4.4, "upper_mark_eV": -0.7}, "Ni 3d": {"electrons_per_atom": 8.9, "centre_eV": -1.68, "lower_mark_eV": -3.0, "upper_mark_eV": -0.6}}, "states_at_the_fermi_level_per_eV_per_atom": 0.56, "mean_states_per_eV_per_atom_in_ranges_from_the_fermi_level": {"−1.5 to 0 eV": 1.94, "−0.3 to 0 eV": 1.06, "0 to 0.3 eV": 0.46, "0 to 1.5 eV": 0.52}, "shares_at_the_fermi_level_percent": {"Ni 3d": 77, "Pr 5d": 7, "the rest": 16}, "states_at_the_fermi_level_per_eV_per_atom_of_its_element": {"Pr 5d": 0.24, "Ni 3d": 0.65}}, "structure": {"cell": {"a": 7.058}, "sites": [["Pr", "4a", 0, 0, 0], ["Mg", "4c", 0.25, 0.25, 0.25], ["Ni", "16e", 0.6231, 0.6231, 0.6231]], "relaxed_in": "r²SCAN", "starting_structure": "a calculated one from the Materials Project"}, "ground_state": {"method": "r²SCAN", "program": "our DFT code", "energy_above_hull_meV_per_atom": 0, "magnetic_order_without_4f_moments": "ferromagnetic", "kind_of_order_is_decided_in_this_method": false}, "notes_on_the_results": {"notes": ["Within 1.5 eV of the Fermi level the density of states, per eV and atom and averaged over about 0.1 eV, is highest (3.18) at −0.85 eV. It stays above half of that from −2.63 to −0.68 eV, which reaches beyond those 1.5 eV. Within 1.5 eV of the Fermi level it is lowest (0.37) at +0.45 eV.", "The remaining notes are on the crystal's structure and ground state.", "The magnetic order is undecided, since the lowest states are too close to rank with confidence. DFT often gives a metal weak moments, outside its 4f shells, that the real one lacks, so this one's may not be real."]}, "run_times": {"this_property": ["Our DFT code, r²SCAN single point with density of states (6 atoms, 9×9×9 k-mesh, 16×16×16 k-mesh for the density of states, spin-polarised): 88 s on 4 vCPUs (AMD EPYC)."]}}